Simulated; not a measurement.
{"formula": "ZnGe2F6", "space_group": "C2/c", "property": "spin–orbit splittings at the band edges", "method": {"name": "r²SCAN with spin–orbit coupling", "program": "dft", "known_error": "In our tests on 11 semiconductors with no atom heavier than tellurium, r²SCAN's split-off energies were typically 5% under the measured ones (in Carrier and Wei, arXiv:cond-mat/0403409), while its gaps are usually too narrow, and its spin splittings have had only one test against measurement (Sakano et al., arXiv:1205.3005)."}, "notes": ["The bands, and so the gap, were made self-consistent with spin–orbit coupling, with no atom moved.", "The crystal has an inversion, which with time reversal keeps every level twofold, so no band's spins are split.", "Coordinates of k are in the reciprocal axes of the conventional cell.", "The remaining notes are on the crystal's structure and ground state.", "The gap of a halide in r²SCAN is typically 25 to 35% too narrow, by our tests."], "values": {"r²SCAN_gap_without_the_coupling_eV": 4.53, "r²SCAN_gap_with_the_coupling_eV": 4.52, "valence_top_at": "near k = (0.71, 0, −0.4)", "conduction_bottom_at": "Γ", "valence_spin_splitting_meV": 0, "valence_spin_splitting_coefficient_α_eV_Å": 0, "conduction_spin_splitting_meV": 0, "conduction_spin_splitting_coefficient_α_eV_Å": 0}, "structure": {"cell": {"a": 9.24, "b": 11.02, "c": 5.406, "beta": 104.39}, "sites": [["Zn", "4e", 0, 0.07, 0.25], ["Ge", "8f", 0.1536, 0.3712, 0.145], ["F", "8f", 0.1011, 0.3731, 0.4565], ["F", "8f", 0.1196, 0.0631, 0.6118], ["F", "8f", 0.139, 0.2014, 0.1584]], "relaxed_in": "r²SCAN", "starting_structure": "a calculated one from the Alexandria database"}, "ground_state": {"method": "r²SCAN", "program": "dft", "energy_above_hull_meV_per_atom": 111, "magnetic_order": "none"}, "notes_on_the_results": {"notes": ["Without the coupling, neither edge is a threefold level that lies clear of the other bands, so no split-off energy is given."]}, "run_times": {"this_property": ["r²SCAN+SOC single point with band energies (18 atoms, 45 k-points, with a search for the band edges over many further k-points): 18 s on 16 vCPUs (AMD EPYC)."]}}